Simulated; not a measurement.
{"formula": "BaPt3Ge3", "space_group": "Pm-3n", "property": "orbital make-up of the electronic states", "method": {"name": "r²SCAN, with Löwdin's projections of the states", "program": "our DFT code", "known_error": "In our tests on 61 crystals, our DFT code and VASP agreed within 0.05 eV on a centre and 1 point on a share nine times in ten, but another choice of orbitals often changes a share by 10 to 60% of itself, and typically moves a centre by 0.1 eV, or by 0.3 for an early metal's d and 0.7 for a metal's p."}, "notes": ["Our DFT code projects the states on free atoms' orbitals, made orthogonal by Löwdin's method, and our own script averages over energy, so counts and shares are approximate.", "A shell's centre is the mean energy of the middle 80% of its filled states, over all its element's atoms, and its marks are the means around their 10% and 90% points. Its count includes its share of the bonds, so a formally empty shell has one too.", "Energies are from the Fermi level, and states are counted down to −12 eV, or −17 for Ba 5p, Ge 4s and Ge 4p. A shell may have gaps between its marks, so its centre is a mean and needn't be a level. Weight in a distant band can pull a mark far out, and the centre too.", "Densities of states are of both spins, and are converged to about 5%, except beside narrow peaks and in dips. Those at the Fermi level are averaged over about 0.1 eV, so beside a steep edge they take in its tail.", "The rest of the states lies in shells that aren't named, such as most elements' outer s, or in no orbital, as between the atoms. Most metals' empty p shells aren't projected on, so their neighbours' counts and shares take in part of that weight.", "The empty d shell of Ba is projected on for the shares, and not for the counts.", "The d shell of Ba is wide enough to take in part of the neighbours' states, so its weight at the Fermi level can be too high.", "These states are calculated without spin–orbit coupling, which would split Ba 5p and Pt 5d."], "values": {"filled_shells": {"Ba 5p": {"electrons_per_atom": 6.0, "centre_eV": -13.92, "lower_mark_eV": -14.0, "upper_mark_eV": -13.8}, "Pt 5d": {"electrons_per_atom": 9.0, "centre_eV": -3.8, "lower_mark_eV": -5.6, "upper_mark_eV": -2.1}, "Ge 4s": {"electrons_per_atom": 1.6, "centre_eV": -9.09, "lower_mark_eV": -10.7, "upper_mark_eV": -2.4}, "Ge 4p": {"electrons_per_atom": 2.8, "centre_eV": -3.72, "lower_mark_eV": -6.2, "upper_mark_eV": -0.5}}, "states_at_the_fermi_level_per_eV_per_atom": 0.48, "mean_states_per_eV_per_atom_in_ranges_from_the_fermi_level": {"−1.5 to 0 eV": 0.42, "−0.3 to 0 eV": 0.5, "0 to 0.3 eV": 0.55, "0 to 1.5 eV": 0.48}, "shares_at_the_fermi_level_percent": {"Ge 4p": 46, "Pt 5d": 24, "Ba 5d": 17, "Ge 4s": 5, "the rest": 9}, "states_at_the_fermi_level_per_eV_per_atom_of_its_element": {"Ba 5d": 0.56, "Pt 5d": 0.26, "Ge 4s": 0.06, "Ge 4p": 0.51}}, "structure": {"cell": {"a": 6.877}, "sites": [["Ba", "2a", 0, 0, 0], ["Pt", "6c", 0.25, 0, 0.5], ["Ge", "6d", 0.25, 0.5, 0]], "relaxed_in": "r²SCAN", "starting_structure": "a calculated one from the Alexandria database"}, "ground_state": {"method": "r²SCAN", "program": "our DFT code", "energy_above_hull_meV_per_atom": 101, "magnetic_order": "none"}, "notes_on_the_results": {"notes": ["Within 1.5 eV of the Fermi level the density of states, per eV and atom and averaged over about 0.1 eV, is highest (0.71) at +0.35 eV. It stays above half of that from −1.28 to +1.08 eV. Within 1.5 eV of the Fermi level it is lowest (0.29) at +1.25 eV."]}, "run_times": {"this_property": ["Our DFT code, r²SCAN single point with density of states, 2 runs (14 atoms, 5×5×5 k-mesh, 10×10×10 k-mesh for the density of states): 29 to 35 s each on 16 vCPUs (Intel Xeon).", "Of these, the runs added for the analysis of the shells (methods run: r²SCAN) used 9.3 vCPU-minutes.", "Of these, the runs added for the analysis of the Fermi level (methods run: r²SCAN) used 7.7 vCPU-minutes.", "A calculation may also rest on runs that weren't added for it."]}}